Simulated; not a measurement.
{"formula": "YAg(SO4)2", "space_group": "R-3", "property": "band gap", "method": {"name": "HSE06, without phonons or spin–orbit coupling, but for the values that name the coupling", "program": "dft", "known_error": "In our tests on crystals other than halides to which it gave 4 to 6 eV, HSE06 missed 14 measured band gaps by 0.4 eV on average, nearly always too narrow, and 28 edges of absorption by as much, either way."}, "notes": ["The change that spin–orbit coupling makes to the gap is from HSE06 made self-consistent with it.", "Coordinates of k are in the reciprocal axes of the conventional cell."], "structure": {"cell": {"a": 4.992, "c": 21.536}, "sites": [["Ag", "3a", 0, 0, 0], ["Y", "3b", 0, 0, 0.5], ["S", "6c", 0, 0, 0.2542], ["O", "6c", 0, 0, 0.3213], ["O", "18f", -0.0016, 0.2783, 0.2292]], "relaxed_in": "r²SCAN", "starting_structure": "a calculated one from the Alexandria database"}, "values": {"band_gap_eV": 5.67, "gap_type": "indirect", "valence_top_at": "zone-boundary point k = (0.5, 0, 0.5)", "conduction_bottom_at": "Γ", "least_direct_gap_eV": 5.81, "least_direct_gap_at": "Γ", "band_gap_with_spin_orbit_eV": 5.61, "valence_top_with_spin_orbit_at": "zone-boundary point k = (0, 0, 1.5)", "least_direct_gap_with_spin_orbit_eV": 5.67}, "ground_state": {"method": "r²SCAN", "program": "dft", "energy_above_hull_meV_per_atom": 51, "band_gap_eV": 4.29, "magnetic_order": "none"}, "notes_on_the_results": {"notes": ["The remaining notes are on the crystal's structure and ground state.", "The crystal lies 51 meV per atom above another structure of this formula, one built by analogy with a form of NaErS₂O₈, in space group P2_1/m."]}, "run_times": {"this_property": ["HSE06 single point (12 atoms, 32 k-points): 10 s on 16 vCPUs (AMD EPYC).", "r²SCAN+SOC single point with band energies (12 atoms, 49 k-points, with a search for the band edges over many further k-points): 9 s on 16 vCPUs (AMD EPYC).", "HSE06+SOC single point (12 atoms, 32 k-points): 29 s on 16 vCPUs (AMD EPYC).", "Together these used 13 vCPU-minutes."]}}